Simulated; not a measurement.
{"formula": "BaRuZn2Ga", "space_group": "P4/mmm", "property": "surface energy and work function", "of": {"face": "(1 1 0)", "terminations": ["BaRuGa, with 2 Zn at 1.73 Å beneath it as cut", "2 Zn, with BaRuGa at 1.73 Å beneath it as cut"]}, "method": {"name": "r²SCAN on a slab", "program": "dft", "known_error": "In our r²SCAN tests, work functions were 0.2 eV too low on average and up to 0.7 (37 faces of 16 crystals), and five elements' mean surface energies within 21% of measurement; compounds' are untested."}, "notes": ["The surface stress is rough: in our test on one face of a metal, it went from 0.8 to 1.9 N/m with the mesh and the thickness.", "The cut breaks 12.1 Ba–Zn (3.42 Å), 6.0 Ba–Ga (3.47 Å) and 6.0 Ru–Zn (2.45 Å) bonds per nm², for the two new faces together.", "The slab's two sides differ, so its energy and stress are their means, and any pair of numbers is in the order of the terminations.", "The slab is bare and stoichiometric. A learned potential (PET-OMat) chose its cut and starting positions, from which r²SCAN relaxed it, with its middle held. A reconstruction may have been missed, and no other thickness was tried."], "values": {"mean_surface_energy_J_per_m2": 1.07, "work_function_eV": [3.22, 3.82], "mean_tensile_surface_stress_averaged_over_directions_N_per_m": 0.6, "outer_atoms_move_out_from_slab_middle_A": [{"Ba": -0.05, "Ru": -0.12, "Ga": 0.17}, {"Zn": -0.23}]}, "structure": {"cell": {"a": 4.905, "c": 4.776}, "sites": [["Ba", "1a", 0, 0, 0], ["Ru", "1d", 0.5, 0.5, 0.5], ["Zn", "2e", 0, 0.5, 0.5], ["Ga", "1c", 0.5, 0.5, 0]], "relaxed_in": "r²SCAN", "starting_structure": "a calculated one from the Open Quantum Materials Database", "slab": {"atoms": 20, "thickness_A": 13.9, "surface_cell": {"a": 4.78, "b": 6.94, "gamma": 90.0}}}, "ground_state": {"method": "r²SCAN", "program": "dft", "energy_above_hull_meV_per_atom": 0, "magnetic_order": "none"}, "notes_on_the_results": {"notes": ["Another cut of this face gives 1.05 J/m²."]}, "run_times": {"this_property": ["The learned potential PET-OMat, first guess at the structure, which DFT may not use (5 atoms): 13 s on 4 vCPUs (AMD EPYC).", "The learned potential PET-OMat, screening and relaxations of candidate slabs, 3 runs (at most 112 atoms): from 51 s (1 face) to 3.2 min (12 faces) on 16 vCPUs, summing to 4.9 min.", "r²SCAN relaxation in a fixed cell, 6 runs (cell with vacuum): from 14 s (15 atoms, 64 k-points, 4 steps) to 2.1 min (40 atoms, 24 k-points, 6 steps) on 16 vCPUs, summing to 4.9 min.", "r²SCAN single point, 8 runs: from 9 s (10 atoms, 896 k-points) to 86 s (30 atoms, 64 k-points, cell with vacuum) on 16 vCPUs, summing to 5.5 min.", "r²SCAN single point, 4 runs: from 13 s (5 atoms, 2,016 k-points) to 31 s (15 atoms, 144 k-points, cell with vacuum) on 4 vCPUs (AMD EPYC), summing to 86 s.", "Together these used 4.2 vCPU-hours.", "These runs were for 6 cuts of its faces together."]}}